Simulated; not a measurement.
{"formula": "YbBi2O4I", "space_group": "P4/mmm", "property": "phonon spectrum", "method": {"name": "harmonic phonons by finite displacements in r²SCAN", "program": "The DFT code for the forces and phonopy 4.13 for the interpolation, with our own scripts for the force constants and sums", "known_error": "Our tests against measurement had no spectrum whose electrons changed their state."}, "notes": ["The vibrations are calculated without spin–orbit coupling, which can shift them with such heavy atoms.", "The remaining notes are on the crystal's structure and ground state.", "r²SCAN binds trivalent Yb too weakly, by about 0.6 eV for each Yb atom beyond its usual error, and divalent YbCl₂ by 0.4, in our tests against measurement. It also puts Yb's filled 4f levels too high, which narrows the gap of a compound of divalent Yb or closes it.", "Beside the open 4f shell of trivalent Ce, Eu or Yb, the gap in r²SCAN usually opens at the 4f levels, and was 4 to 8 times too narrow in our tests on five oxides.", "With spin–orbit coupling a gap in r²SCAN is usually too narrow, so it needn't be nearer the real one than the gap without.", "r²SCAN can choose the wrong magnetic order, or give one to a crystal that really has none."], "caution": "Some of these results are doubtful; see the notes after them.", "structure": {"cell": {"a": 3.885, "c": 9.668}, "sites": [["Yb", "1a", 0, 0, 0], ["Bi", "2h", 0.5, 0.5, 0.2532], ["O", "4i", 0, 0.5, 0.1393], ["I", "1b", 0, 0, 0.5]], "relaxed_in": "r²SCAN", "starting_structure": "a measured one from the Crystallography Open Database"}, "values": {"has_imaginary_modes": null, "highest_frequency_cm-1": null, "mean_frequency_cm-1": null, "zero_point_energy_meV_per_atom": null, "vibrational_entropy_J_per_K_mol_atoms": null, "isochoric_heat_capacity_J_per_K_mol_atoms": null}, "ground_state": {"method": "r²SCAN", "program": "dft", "energy_above_hull_meV_per_atom": 0, "magnetic_order": "antiferromagnetic"}, "notes_on_the_results": {"notes": ["The spectrum isn't settled, since shifts of the atoms by about 0.003 Å changed the energy or the moments by more than harmonic forces allow.", "So the following numbers, which the forces give all the same, don't count as values. They may be far off, and show neither that the crystal is stable nor that it would distort. They were found by frozen waves at 8 distinct wavevectors, interpolated by phonopy from a superlattice that is at least 7 Å across. Its magnetic state has less symmetry than its space group, as has any distortion that comes with it, which can split modes, and where it makes two kinds of one named point, the softer is listed. The lowest mode is 24 cm⁻¹ at Z.", "At Γ the optical modes are at 57 (×2), 59 (×2), 68, 104, 104, 123, 180, 262, 262, 265, 266, 306, 402, 428, 448, 448, 455, 455 and 536 cm⁻¹. That is without the field of a longitudinal wave, which raises no mode above the highest. The whole spectrum's top is 573 cm⁻¹.", "On the zone's boundary, where a wave doubles the cell, the lowest mode at each point is 24 cm⁻¹ at Z, 53 cm⁻¹ at R, 53 cm⁻¹ at X, 60 cm⁻¹ at M and 61 cm⁻¹ at A. The softest has 65% of its kinetic energy on Bi and 26% on Yb, and moves the atoms mostly perpendicular to c.", "With every imaginary mode taken as a real one of the same size, the sums over the zone give a mean frequency of 244 cm⁻¹, a zero-point energy of 45.5 meV per atom, and at 298 K an entropy of 29.5 and a heat capacity of 21.5 J/(K·mol of atoms)."]}, "run_times": {"this_property": ["r²SCAN single point, 39 runs (spin-polarised): from 31 s (16 atoms, 240 k-points) to 16 min (32 atoms, 120 k-points) on 16 vCPUs (AMD EPYC), summing to 4.0 h.", "r²SCAN single point (32 atoms, 120 k-points, spin-polarised): 33 min on 32 vCPUs (AMD EPYC).", "PBEsol+U single point, 4 runs (16 atoms, spin-polarised): from 15 s (18 k-points, light settings) to 22 s (36 k-points) on 4 vCPUs (AMD EPYC), summing to 71 s.", "PBEsol+U search for the lowest filling of the orbitals, 2 runs (16 atoms, 12 k-points, spin-polarised, light settings): 11 to 36 s each on 4 vCPUs (AMD EPYC).", "PBEsol+U relaxation, 2 runs (16 atoms, spin-polarised): 25 s (128 k-points, 2 steps) and 56 s (64 k-points, 6 steps) on 16 vCPUs (AMD EPYC).", "PBEsol+U single point with band energies, 6 runs (16 atoms, 128 k-points, spin-polarised): from 20 s (bands at 17 k-points) to 33 s (bands at 66 k-points) on 16 vCPUs (AMD EPYC), summing to 2.8 min.", "PBEsol+U DFPT permittivity and Born charges with their ground state (16 atoms, 80 k-points, 192-point k-mesh for the field's response in a reduced basis, spin-polarised): 6.0 min on 16 vCPUs (AMD EPYC).", "phonopy, phonon spectrum and thermal properties from given force constants (8 atoms): 2 s on 4 vCPUs (AMD EPYC).", "Together these used 85 vCPU-hours."]}}